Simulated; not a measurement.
{"formula": "CaMg2Rh", "space_group": "Pnma", "property": "Raman spectrum", "method": {"name": "harmonic modes at Γ, from force constants by perturbation theory in r²SCAN", "program": "The DFT code, with our own scripts for the modes and their symmetries", "known_error": "In our tests on 8 metals, half of 23 measured Raman lines were met within 2.1%, but three were 13 to 15% off."}, "notes": ["The lines' areas aren't calculated.", "The k-points can move a metal's low modes far: in our tests a denser mesh raised one by half in one metal, and made a large imaginary one real in another."], "caution": "Some of these results are doubtful; see the notes after them.", "structure": {"cell": {"a": 7.838, "b": 7.835, "c": 5.68}, "sites": [["Ca", "4c", 0.0343, 0.25, 0.0973], ["Mg", "8d", 0.1652, 0.0578, 0.6043], ["Rh", "4c", 0.3728, 0.25, 0.8809]], "relaxed_in": "r²SCAN", "starting_structure": "a calculated one from the Materials Cloud three-dimensional crystals database, as copied in the data set Massive Atomic Diversity"}, "values": {"lines_allowed_by_symmetry": 24, "strongest_line_cm-1": null, "strongest_line_percent_of_area": null, "strongest_line_efficiency_1e-9_per_cm_per_sr": null, "total_efficiency_1e-9_per_cm_per_sr": null, "lines": [{"frequency_cm-1": 78, "symmetry": "B3g", "kinetic_energy_and_motion": "Rh 73%, Ca 15%"}, {"frequency_cm-1": 79, "symmetry": "Ag", "kinetic_energy_and_motion": "Rh 93%"}, {"frequency_cm-1": 92, "symmetry": "B2g", "kinetic_energy_and_motion": "Rh 85%"}, {"frequency_cm-1": 101, "symmetry": "Ag", "kinetic_energy_and_motion": "Rh 83%"}, {"frequency_cm-1": 109, "symmetry": "B2g", "kinetic_energy_and_motion": "Rh 94%"}, {"frequency_cm-1": 109, "symmetry": "B1g", "kinetic_energy_and_motion": "Rh 73%, Ca 22%"}, {"frequency_cm-1": 119, "symmetry": "B3g", "kinetic_energy_and_motion": "Ca 57%, Mg 25%, Rh 18%"}, {"frequency_cm-1": 133, "symmetry": "B2g", "kinetic_energy_and_motion": "Ca 64%, Mg 26%"}, {"frequency_cm-1": 143, "symmetry": "Ag", "kinetic_energy_and_motion": "Ca 57%, Mg 32%"}, {"frequency_cm-1": 147, "symmetry": "B1g", "kinetic_energy_and_motion": "Ca 39%, Mg 35%, Rh 25%"}, {"frequency_cm-1": 163, "symmetry": "B2g", "kinetic_energy_and_motion": "Ca 84%"}, {"frequency_cm-1": 172, "symmetry": "Ag", "kinetic_energy_and_motion": "Ca 90%"}, {"frequency_cm-1": 186, "symmetry": "B1g", "kinetic_energy_and_motion": "Mg 65%, Ca 33%"}, {"frequency_cm-1": 195, "symmetry": "Ag", "kinetic_energy_and_motion": "Mg 66%, Ca 34%"}, {"frequency_cm-1": 199, "symmetry": "B3g", "kinetic_energy_and_motion": "Mg 97%"}, {"frequency_cm-1": 215, "symmetry": "B2g", "kinetic_energy_and_motion": "Mg 81%"}, {"frequency_cm-1": 223, "symmetry": "B1g", "kinetic_energy_and_motion": "Mg 94%"}, {"frequency_cm-1": 234, "symmetry": "B3g", "kinetic_energy_and_motion": "Mg 73%, Ca 26%"}, {"frequency_cm-1": 246, "symmetry": "Ag", "kinetic_energy_and_motion": "Mg 96%"}, {"frequency_cm-1": 251, "symmetry": "B2g", "kinetic_energy_and_motion": "Mg 81%, Ca 18%"}, {"frequency_cm-1": 260, "symmetry": "B3g", "kinetic_energy_and_motion": "Mg 92%"}, {"frequency_cm-1": 266, "symmetry": "B1g", "kinetic_energy_and_motion": "Mg 100%"}, {"frequency_cm-1": 284, "symmetry": "Ag", "kinetic_energy_and_motion": "Mg 95%"}, {"frequency_cm-1": 300, "symmetry": "B2g", "kinetic_energy_and_motion": "Mg 91%"}], "optical_modes_by_where_symmetry_allows_them": {"Raman": "7Ag + 5B1g + 7B2g + 5B3g", "infrared": "6B1u + 4B2u + 6B3u", "neither Raman nor infrared": "5Au"}}, "ground_state": {"method": "r²SCAN", "program": "dft", "energy_above_hull_meV_per_atom": 0, "magnetic_order": "none"}, "notes_on_the_results": {"notes": ["In r²SCAN the crystal has no gap, so any laser would be in resonance.", "A separate calculation of its harmonic spectrum, by frozen waves, found no imaginary mode at its own wavevectors."]}, "run_times": {"this_property": ["r²SCAN DFPT Γ-point phonons with their ground state (16 atoms, 250 k-points): 58 min on 16 vCPUs (Intel Xeon)."]}}